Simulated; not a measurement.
{"formula": "Cr2Se3", "space_group": "P-1", "property": "band gap", "method": {"name": "HSE06, without phonons or spin–orbit coupling", "program": "dft", "known_error": "In our tests HSE06 and r²SCAN disagreed on which magnets are half-metals, as on Co₂MnSi and Co₂FeSi, and we have no test of one spin's gap against measurement."}, "notes": ["HSE06 exaggerates a metal's splitting of the spins, and can make a half-metal of one that really has no such gap, or no moments.", "The calculation keeps the crystal's symmetry, so it could miss a gap that needs orbitals or charges to order, or atoms to pair.", "The remaining notes are on the crystal's structure and ground state.", "Without a U, r²SCAN can turn an insulating sulfide or selenide with moments into a metal, as r²SCAN did GaV₄S₈ in our tests, though most such metals had no gap in HSE06 either.", "r²SCAN can give a metal moments that are too large, or that the real one lacks, and can choose the wrong order.", "r²SCAN's large moments on Cr made several metals' volumes over 5% too large in our tests."], "caution": "The crystal's structure or ground state is in some doubt; see the notes after the results.", "values": {"band_gap_eV": 0.0, "gap_of_one_spin_eV": 1.88}, "structure": {"cell": {"a": 6.913, "b": 7.306, "c": 8.624, "alpha": 90.61, "beta": 104, "gamma": 105.01}, "sites": [["Cr", "2i", 0.0106, 0.2593, 0.4823], ["Cr", "2i", 0.3103, 0.0658, 0.8412], ["Cr", "2i", 0.3231, 0.5928, 0.8271], ["Cr", "2i", 0.3294, 0.8269, 0.325], ["Se", "2i", 0.0508, 0.7584, 0.8111], ["Se", "2i", 0.0575, 0.2688, 0.7911], ["Se", "2i", 0.2752, 0.0624, 0.5291], ["Se", "2i", 0.271, 0.5745, 0.5262], ["Se", "2i", 0.3984, 0.0942, 0.1403], ["Se", "2i", 0.4118, 0.6108, 0.1331]], "relaxed_in": "r²SCAN", "starting_structure": "a calculated one from the Alexandria database"}, "ground_state": {"method": "r²SCAN", "program": "dft", "energy_above_hull_meV_per_atom": 12, "band_gap_eV": 0.0, "magnetic_order": "ferromagnetic"}, "notes_on_the_results": {"notes": ["The valence and conduction bands overlap, by at least 0.09 eV.", "It is a half-metal in HSE06: the minority spin has a gap of 1.88 eV, with the Fermi level about 0.3 eV above the gap's lower edge.", "In r²SCAN it is a half-metal too.", "The remaining notes are on the crystal's structure and ground state.", "The crystal lies 12 meV per atom above another structure of this formula, a measured one (COD 1527062) in space group R-3."]}, "run_times": {"this_property": ["HSE06 single point with band energies, 2 runs (20 atoms, 40 k-points, bands at 11 k-points, spin-polarised): 3.1 to 5.1 min each on 32 vCPUs (Intel Xeon).", "PBEsol+U single point, 6 runs (20 atoms, 8 k-points, spin-polarised): 24 to 51 s each on 4 vCPUs (Intel Xeon), summing to 3.9 min.", "PBEsol+U search for the lowest filling of the orbitals (20 atoms, 8 k-points, spin-polarised, light settings): 11 min on 4 vCPUs (Intel Xeon).", "Together these used 5.4 vCPU-hours."]}}